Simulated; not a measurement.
{"formula": "FeCo3", "space_group": "P4/mmm", "property": "plasma frequency and Fermi velocity", "method": {"name": "r²SCAN", "program": "The DFT code and BoltzTraP2 26.3.1", "known_error": "In our tests on 28 metals, its plasma frequencies missed the measured ones by 13% in the median and were mostly too high, most of all in the magnets Fe and FeSn, at 1.7 and 2.6 times the measured."}, "notes": ["BoltzTraP2 interpolated the bands from 385 irreducible k-points. The sums over the Fermi surface are at 300 K, without spin–orbit coupling. The plasma frequency is Drude's, unscreened. All electrons are taken to have one mean free path λ, which isn't calculated. Correlations that make electrons heavier are left out.", "These are the figures of the magnetic order that is given, and can change much with that order.", "The remaining notes are on the crystal's structure and ground state.", "r²SCAN puts the magnetic metals Cr, Fe and Co too low in energy beside many of their compounds, so one that has been made can seem unstable, most of all where that element is among its competing phases.", "r²SCAN can give a metal moments that are too large, or that the real one lacks, and can choose the wrong order."], "caution": "The crystal's structure or ground state is in some doubt; see the notes after the results.", "structure": {"cell": {"a": 2.473, "c": 7.252}, "sites": [["Fe", "1a", 0, 0, 0], ["Co", "1b", 0, 0, 0.5], ["Co", "2h", 0.5, 0.5, 0.261]], "relaxed_in": "r²SCAN", "starting_structure": "a calculated one from the Materials Project"}, "values": {"plasma_frequency_eV": 7.04, "rms_fermi_velocity_1e5_m_per_s": 5.77, "resistivity_times_mean_free_path_1e-16_ohm_m2": 7.66, "lowest_plasma_frequency_eV": 6.7, "highest_plasma_frequency_eV": 7.21, "resistivity_times_mean_free_path_along_best_axis_1e-16_ohm_m2": 6.88, "resistivity_times_mean_free_path_along_worst_axis_1e-16_ohm_m2": 9.92, "spin_polarisation_of_current_percent": 54}, "ground_state": {"method": "r²SCAN", "program": "dft", "energy_above_hull_meV_per_atom": 110, "magnetic_order": "ferromagnetic"}, "notes_on_the_results": {"notes": ["The plasma frequency is 7.21 eV in the ab plane and 6.70 along c, with a root mean square of 7.04.", "The resistivity times λ is 6.88 × 10⁻¹⁶ Ω m² in the ab plane and 9.92 along c, with a harmonic mean of 7.66.", "The mean plasma frequency is 6.18 eV for the majority spin and 3.38 eV for the minority spin, which add in squares. In these sums the two spins have 0.13 and 0.50 states per eV and atom, with root-mean-square velocities of 11.2 and 3.11 × 10⁵ m/s. With one relaxation time, the current's spin polarisation is 54%, in favour of the majority spin.", "The remaining notes are on the crystal's structure and ground state.", "Another structure of this formula, one from the Materials Project in space group Pm-3m, lies 14 meV per atom below the crystal."]}, "run_times": {"this_property": ["r²SCAN single point with band energies (4 atoms, 4,704 k-points, bands at 164 k-points, spin-polarised): 32 s on 4 vCPUs (AMD EPYC).", "r²SCAN single point with band energies, 2 runs (4 atoms, 4,704 k-points, spin-polarised): 13 s (bands at 320 k-points) and 14 s (bands at 385 k-points) on 16 vCPUs (AMD EPYC).", "BoltzTraP2, band interpolation and Boltzmann transport, 2 runs (4 atoms, 11 bands): 26 s (164 irreducible k-points) and 33 s (385 irreducible k-points) on 4 vCPUs.", "Together these used 13 vCPU-minutes."]}}